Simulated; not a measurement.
{"formula": "BaAgAuGeS4", "space_group": "C2", "property": "infrared spectrum", "method": {"name": "r²SCAN+rVV10, from the harmonic vibrations at Γ and the Born charges, with the response to a field in r²SCAN", "program": "dft", "known_error": "In our tests of r²SCAN on 200 measured infrared and Raman lines of 41 crystals, half of the frequencies were within 1.6% and nine in ten within 7%, soft ones worst, but no intensity was compared with a measurement."}, "notes": ["By symmetry, the optical modes are 9A + 12B, seen in both Raman and infrared spectra.", "Only a few kinds of bond are examined in naming a mode's motion, so it may also stretch others.", "The lines are at their harmonic, transverse frequencies. Stability away from Γ wasn't calculated. Intensities are areas, averaged over directions and for a mole of the formula as it's written. A relative one has the largest as 100. Brackets give the direction of the field that is absorbed. Only the main shares of the kinetic energy are given.", "The values leave out spin–orbit coupling.", "The remaining notes are on the crystal's structure and ground state.", "r²SCAN+rVV10 puts Cu's and Ag's filled d levels too high, so such a compound's gap is typically 0.6 to 1.1 eV too narrow, and can close."], "caution": "Some of these results are doubtful; see the notes after them.", "structure": {"cell": {"a": 9.522, "b": 8.074, "c": 6.59, "beta": 130.75}, "sites": [["Ag", "2a", 0, 0, 0], ["Ba", "2b", 0, 0.3073, 0.5], ["Au", "2a", 0, 0.6407, 0], ["Ge", "2b", 0, 0.8124, 0.5], ["S", "4c", 0.1765, 0.6514, 0.8682], ["S", "4c", 0.1816, 0.9718, 0.486]], "relaxed_in": "r²SCAN+rVV10", "starting_structure": "a calculated one from the Open Quantum Materials Database"}, "values": {"infrared_active_lines": 21, "strongest_line_cm-1": 364, "its_intensity_km_per_mol": 299, "total_intensity_km_per_mol": 1823, "highest_polar_longitudinal_frequency_cm-1": 414, "lines": [{"frequency_cm-1": 43, "symmetry": "B (⊥ b)", "relative_intensity": 2, "raman_active": true, "kinetic_energy": "Ba 51%, Ag 20%, S 15%"}, {"frequency_cm-1": 47, "symmetry": "B (⊥ b)", "relative_intensity": 6, "raman_active": true, "kinetic_energy": "Ag 64%, Au 25%"}, {"frequency_cm-1": 50, "symmetry": "B (⊥ b)", "relative_intensity": 7, "raman_active": true, "kinetic_energy": "Ba 58%, Au 21%"}, {"frequency_cm-1": 62, "symmetry": "A (∥ b)", "relative_intensity": 0, "raman_active": true, "kinetic_energy": "Ba 38%, Ag 29%, Au 21%"}, {"frequency_cm-1": 73, "symmetry": "B (⊥ b)", "relative_intensity": 14, "raman_active": true, "kinetic_energy": "Au 46%, Ag 25%, S 16%"}, {"frequency_cm-1": 87, "symmetry": "A (∥ b)", "relative_intensity": 4, "raman_active": true, "kinetic_energy": "Ag 54%, Au 43%"}, {"frequency_cm-1": 97, "symmetry": "B (⊥ b)", "relative_intensity": 13, "raman_active": true, "kinetic_energy": "Ge 36%, S 23%, Ba 17%"}, {"frequency_cm-1": 117, "symmetry": "A (∥ b)", "relative_intensity": 23, "raman_active": true, "kinetic_energy": "Ge 34%, Ba 34%, S 27%"}, {"frequency_cm-1": 142, "symmetry": "B (⊥ b)", "relative_intensity": 15, "raman_active": true, "kinetic_energy": "S 72%"}, {"frequency_cm-1": 159, "symmetry": "B (⊥ b)", "relative_intensity": 9, "raman_active": true, "kinetic_energy": "S 43%, Ge 38%"}, {"frequency_cm-1": 173, "symmetry": "B (⊥ b)", "relative_intensity": 25, "raman_active": true, "kinetic_energy": "S 78%"}, {"frequency_cm-1": 182, "symmetry": "A (∥ b)", "relative_intensity": 3, "raman_active": true, "kinetic_energy": "S 98%"}, {"frequency_cm-1": 211, "symmetry": "A (∥ b)", "relative_intensity": 44, "raman_active": true, "kinetic_energy": "S 85%"}, {"frequency_cm-1": 228, "symmetry": "A (∥ b)", "relative_intensity": 33, "raman_active": true, "kinetic_energy": "S 94%"}, {"frequency_cm-1": 266, "symmetry": "B (⊥ b)", "relative_intensity": 64, "raman_active": true, "kinetic_energy": "S 72%, Ag 23%"}, {"frequency_cm-1": 302, "symmetry": "A (∥ b)", "relative_intensity": 10, "raman_active": true, "kinetic_energy": "S 98%", "motion": "stretches Au–S"}, {"frequency_cm-1": 312, "symmetry": "B (⊥ b)", "relative_intensity": 64, "raman_active": true, "kinetic_energy": "S 78%", "motion": "stretches Au–S"}, {"frequency_cm-1": 347, "symmetry": "A (∥ b)", "relative_intensity": 7, "raman_active": true, "kinetic_energy": "S 96%", "motion": "stretches Ge–S"}, {"frequency_cm-1": 364, "symmetry": "B (⊥ b)", "relative_intensity": 100, "raman_active": true, "kinetic_energy": "S 73%, Ge 26%", "motion": "stretches Ge–S"}, {"frequency_cm-1": 384, "symmetry": "A (∥ b)", "relative_intensity": 68, "raman_active": true, "kinetic_energy": "S 74%, Ge 25%", "motion": "stretches Ge–S"}, {"frequency_cm-1": 396, "symmetry": "B (⊥ b)", "relative_intensity": 98, "raman_active": true, "kinetic_energy": "S 70%, Ge 30%", "motion": "stretches Ge–S"}]}, "ground_state": {"method": "r²SCAN+rVV10", "program": "dft", "energy_above_hull_meV_per_atom": 10, "magnetic_order": "none"}, "notes_on_the_results": {"notes": ["The second strongest line, at 396 cm⁻¹, is 98% as strong as the strongest, so a small error could make them change places.", "The Born charges, as means over directions and each element's atoms, are 1.01 for Ag, 2.87 for Ba, 0.55 for Au, 2.81 for Ge and −1.81 for S. A line's dipole needn't follow from the mean Born charges, since their principal values run from 0.02 to 0.86 for Au, from 2.16 to 3.29 for Ge and from −2.51 to −1.27 for S."]}, "run_times": {"this_property": ["r²SCAN+rVV10 finite-difference Γ-point phonons with their ground state (8 atoms, 5×5×5 k-mesh): 98 s on 16 vCPUs (AMD EPYC).", "r²SCAN DFPT permittivity and Born charges with their ground state (8 atoms, 5×5×5 k-mesh, further k-points of its own for the field's response): 31 s on 16 vCPUs (AMD EPYC).", "Together these used 34 vCPU-minutes."]}}